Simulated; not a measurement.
{"title": "Diffusion of Bi through HfC, by C vacancies", "series": ["Bi in conducting carbides, on a non-metal's site", "Guests in HfC, on the C site"], "method": "Plane-wave PAW DFT in our DFT code, in a neutral periodic cell of the ideal crystal, of fixed size, at 0 K, with no zero-point energy or spin–orbit coupling. The learned potential PET-OMat-S 1.0 proposed starting structures, and gives none of the values. r²SCAN relaxed them with quicker settings: a 2×2×2 k-mesh, a smearing of 0.2 eV, coarser grids, larger cores for a host's late metals, and plane waves that fade out around 390 eV. r²SCAN's energies are single points at those structures, on a 5×5×5 mesh (interpolated from a coarser one) with that cutoff at 390 eV and a search for lower electronic and magnetic states, and are extrapolated from a smearing of 0.1 eV to none. PBEsol, RPBE and optB86b-vdW gave single points on the coarse mesh, with spin only where r²SCAN has moments and with those structures stretched to each one's own lattice, and take r²SCAN's correction for the mesh.", "search": "The potential found 10 forms and tried 71 paths between them. r²SCAN then made 11 relaxations, screened the saddles that could matter by single points, and made 5 climbing-image elastic bands, from bent starts. No saddle's vibrations were calculated. The search allows one vacancy, within 6.0 Å of the guest, and at most one host atom on a wrong site, so it leaves out clusters of vacancies. This is diffusion through the perfect lattice, while in a real film grain boundaries are often much faster.", "definitions": "The migration barrier is the highest saddle of the lowest path found on which the guest can travel without end, over the defect's lowest form. The pair has to travel as a whole, so the vacancy must also get round the guest, or leave it and come back. A binding energy is positive where the two attract. The activation energies are the highest saddle over the lone guest on its site, with and without the cost of making the vacancy, and hold at low temperature while few guests are paired. But where a vacancy costs less than the binding energy, most guests on these sites are paired in equilibrium, so the one with equilibrium vacancies counts from the pair, and equals the migration barrier. Clusters aren't allowed for. A guest that prefers another sort of site has to pay that difference too. A removed host atom goes to a reservoir at either of two limits. Each is where the host meets that pure element (hexagonal close-packed Hf; diamond) or, if that comes first, where the other element's vacancies cost nothing. Each method has its own limits, which are named as in r²SCAN. These are outer bounds, which ignore antisites, the host's other compounds and any that the guest would form. A relaxation volume is by how much the defect would swell a free crystal, and directions are on the conventional cell's three axes.", "known_errors": "Against measurements, the main method's activation energies with equilibrium vacancies, taken at a pure element's chemical potential or midway between the two and not at these records' narrower limits, were 51% off on average (2.25 eV, and at worst 101% too high, for Mo in MoSi₂) for 10 cases in TiC, ZrC, NbC, NiAl, MoSi₂, TiSi₂, CoSi₂ and TiN, and 9 were too high. That misses our mark for the values. The other functionals erred alike. The cell's size and the search's limits explain a part. The rest, which wasn't tested, is probably that real samples are off stoichiometry, and diffuse by clusters of defects or along boundaries. So diffusion in a real film may be many decades faster. The barrier wasn't checked apart from the other terms. In tests, a final mesh 1.6 times as dense moved 9 barriers by 0.01 eV on average (0.4% of their size, and 0.03 eV at most), and 21 vacancies' formation energies by 0.03 eV on average (1.4% of their size, and 0.13 eV at most). Cells of twice the size moved 14 barriers by 0.09 eV on average (3.0% of their size, and 0.39 eV at most), and 12 vacancies' formation energies by 0.07 eV on average (2.3% of their size, and 0.29 eV at most). VASP in our DFT code's place moved 7 barriers by 0.01 eV on average (0.3% of their size, and 0.02 eV at most), and 4 vacancies' formation energies by 0.01 eV on average (0.3% of their size, and 0.02 eV at most). The search can miss a lower path or form. Of 53 routes that a test searched again, twice as hard and with other potentials, 4 ended with a saddle or a resting form over 0.1 eV lower, and 2 with one that much higher, by up to 23% of the barrier. Binding energies are less sure in proportion. The denser mesh moved 7 of them by 0.03 eV on average (9% of their size, and 0.06 eV at most), and the larger cells moved 10 by 0.04 eV (10%, and 0.14 eV at most).", "host": {"name": "HfC", "structure": "rock salt", "space_group": "Fm-3m (225)", "r²SCAN lattice constants, Å": [4.641, 4.641, 4.641], "r²SCAN bulk modulus, GPa": 245, "supercell": "128 sites, at least 13.13 Å from their images", "formation energy, eV per atom": {"r²SCAN": -1.14, "PBEsol": -1.0, "RPBE": -0.97, "optB86b-vdW": -1.05}, "r²SCAN mean Bader charges, e": {"Hf": 2.07, "C": -2.07}, "r²SCAN chemical potentials, in eV from the pure elements'": {"Hf-rich (where C vacancies cost nothing)": {"Hf": -0.84, "C": -1.44}, "C-rich": {"Hf": -2.28, "C": 0.0}}}, "values": {"migration barrier, eV": {"r²SCAN": 4.06, "PBEsol": 3.88, "RPBE": 3.71, "optB86b-vdW": 3.98}, "vacancy's formation energy, eV": {"against pure C": {"r²SCAN": 1.44, "PBEsol": 1.22, "RPBE": 1.12, "optB86b-vdW": 1.42}, "Hf-rich (where C vacancies cost nothing)": {"r²SCAN": 0.0, "PBEsol": 0.0, "RPBE": 0.0, "optB86b-vdW": 0.0}, "C-rich": {"r²SCAN": 1.44, "PBEsol": 1.22, "RPBE": 1.12, "optB86b-vdW": 1.42}}, "activation energy with equilibrium vacancies, eV": {"Hf-rich (where C vacancies cost nothing)": {"r²SCAN": 4.06, "PBEsol": 3.88, "RPBE": 3.71, "optB86b-vdW": 3.98}, "C-rich": {"r²SCAN": 5.3, "PBEsol": 4.9, "RPBE": 4.65, "optB86b-vdW": 5.2}}, "binding energy of the lowest pair, eV": {"r²SCAN": 0.21, "PBEsol": 0.2, "RPBE": 0.19, "optB86b-vdW": 0.2}, "activation energy at a fixed concentration of vacancies, eV": {"r²SCAN": 3.85, "PBEsol": 3.68, "RPBE": 3.52, "optB86b-vdW": 3.78}, "r²SCAN binding energy of a pair 5.68 Å apart, partly with the quicker settings, eV": 0.08, "the path's highest hop that moves the guest": {"in which": "the guest moves 3.1 Å", "its top over the lowest pair, eV": {"r²SCAN": 3.2, "PBEsol": 3.04, "RPBE": 2.88, "optB86b-vdW": 3.07}}, "directions": "That barrier is for travel in all three dimensions.", "agreement": "r²SCAN, PBEsol, RPBE and optB86b-vdW put the migration barrier from 3.71 to 4.06 eV, a spread of 9% of r²SCAN's value."}, "rates": {"about": "Each is log₁₀ of a rate in s⁻¹, as ν exp(−E/kT) with that functional's energy. ν is 19 THz, the frequency in a sine-shaped well of the limiting hop's r²SCAN height, length and mass. That leaves out the entropy and the number of equivalent hops, which can add two or more decades, and an error of 0.1 eV is 0.75 decades at 400 °C.", "one pair's passages over the highest saddle": {"100 °C": {"r²SCAN": -41.6, "PBEsol": -39.1, "RPBE": -36.9, "optB86b-vdW": -40.4}, "400 °C": {"r²SCAN": -17.1, "PBEsol": -15.8, "RPBE": -14.5, "optB86b-vdW": -16.5}, "800 °C": {"r²SCAN": -5.8, "PBEsol": -4.9, "RPBE": -4.2, "optB86b-vdW": -5.4}}}, "the lowest form, in r²SCAN": {"form": "The guest is on a site of C, 0.09 Å from its centre. Empty site: C (3.2 Å from the guest).", "guest's nearest atoms' distances, Å": {"Hf": [2.58, 2.58, 2.6, 2.6, 2.63, 2.63], "C": [3.27, 3.27, 3.27, 3.27, 3.32, 3.32]}, "guest's Bader charge, e": -1.01, "guest's Bader volume, Å³": 23.2, "guest's moment, μB": 0.0, "relaxation volume, Å³": 24.9, "atoms around the guest (x y z from it, Å)": "Hf 0.00 -0.21 2.57; Hf 0.00 2.57 -0.21; Hf 2.60 -0.07 -0.07; Hf -2.60 -0.07 -0.07; Hf 0.00 -2.63 -0.07; Hf 0.00 -0.07 -2.63; C -2.34 2.29 -0.06; C -2.34 -0.06 2.29; C 2.34 2.29 -0.06; C 2.34 -0.06 2.29; C 0.00 -2.39 2.30; C 0.00 2.30 -2.39; C -2.35 -2.40 -0.06; C 2.35 -0.06 -2.40; C 2.35 -2.40 -0.06; C -2.35 -0.06 -2.40; C 0.00 -2.40 -2.40"}, "the highest saddle, in r²SCAN": {"on a hop in which": "an atom of C moves 2.1 Å", "that atom's nearest atoms' distances, Å": {"C": [1.97], "Hf": [2.05, 2.09, 2.19]}, "guest's nearest atoms' distances, Å": {"Hf": [2.57, 2.58, 2.58, 2.63, 2.65, 2.69], "C": [3.24, 3.26, 3.28, 3.3, 3.33]}, "guest's Bader charge, e": -1.1, "guest's Bader volume, Å³": 24.2, "guest's moment, μB": 0.0, "relaxation volume, Å³": 31.9, "atoms around the guest (x y z from it, Å)": "Hf 0.22 -0.13 2.56; Hf 0.07 2.56 -0.35; Hf -2.56 -0.06 -0.33; Hf 0.08 -2.62 -0.16; Hf 2.64 -0.05 -0.17; Hf 0.09 -0.07 -2.69; C -2.28 2.30 -0.22; C 0.08 -2.40 2.21; C 2.42 -0.04 2.21; C -2.27 -2.39 -0.17; C 2.41 2.29 -0.16; C -2.28 -0.06 -2.50; C 0.08 2.30 -2.49; C 2.42 -2.39 -0.16; C 0.09 -2.39 -2.49; C 2.42 -0.05 -2.49"}, "path": {"about": "Energies here are r²SCAN's with the quicker settings, over form A, which is the lowest with the final ones. These hops can be repeated without end, and each round advances the guest by 1.64 Å along [1 0 1] on average.", "forms": {"A": {"energy, eV": 0.0, "form": "The guest is on a site of C, 0.09 Å from its centre. Empty site: C (3.2 Å from the guest)."}, "B": {"energy, eV": 3.29, "form": "The guest is on a site of C, 0.24 Å from its centre. Empty or shared sites: C (3.1 Å from the guest), C (3.1 Å from the guest). An atom of C (3.9 Å from the guest) lies off the sites, 1.44 Å from an atom of C."}}, "hops": [{"from": "A", "to": "B", "in which": "an atom of C moves 2.1 Å", "top, eV": 4.11}, {"from": "B", "to": "A", "in which": "an atom of C moves 2.1 Å", "top, eV": 4.11}, {"from": "A", "to": "A", "in which": "the guest moves 3.1 Å", "top, eV": 3.25}]}, "run_times": ["r²SCAN relaxation of the perfect supercell, in our DFT code (128 atoms): 133 s on 16 vCPUs (AMD EPYC).", "r²SCAN single points at the full cutoff, on the fine mesh with a search for lower electronic states, and on the coarse mesh, in our DFT code, 2 runs (127 to 128 atoms): 614 to 695 s each on 32 vCPUs (AMD EPYC).", "single points in PBEsol, RPBE, optB86b-vdW, in our DFT code, 2 runs (127 to 128 atoms): 283 to 339 s each on 8 vCPUs (AMD EPYC).", "relaxations of a reference crystal or molecule in each functional, in our DFT code, 8 runs (2 to 8 atoms): 4 to 50 s each on 8 vCPUs (AMD EPYC, Intel Xeon 6975P-C).", "a search for forms and paths with the learned potential PET-OMat-S 1.0, which only proposes structures (127 atoms): 716 s on 8 vCPUs (Intel Xeon).", "a stretch of the search for the lowest path, which is many r²SCAN relaxations and elastic bands, in our DFT code (127 atoms): 144 s on one H100.", "r²SCAN single points at the full cutoff, on the fine mesh with a search for lower electronic states, and on the coarse mesh, in our DFT code, 5 runs (127 to 128 atoms): 38 to 45 s each on one H100.", "single points in PBEsol, RPBE, optB86b-vdW, in our DFT code, 2 runs (127 to 128 atoms): 11 to 29 s each on one H100.", "a search for single sites' forms with the learned potential PET-OMat-S 1.0, which only proposes structures, 2 runs (127 to 128 atoms): 71 to 535 s each on 4 vCPUs (AMD EPYC).", "r²SCAN relaxations of one site, in our DFT code, 2 runs (127 to 128 atoms): 105 to 154 s each on 8 vCPUs (AMD EPYC, AMD EPYC 9755)."]}